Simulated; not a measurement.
{"material": "amorphous La₀.₉Hf₀.₁O₁.₅₅ on InAlAs₂", "family": "amorphous insulators on silicon, germanium and other cubic channels", "design": {"channel": "InAlAs2", "host": "La", "guest": "Hf", "share": 0.1, "nitrogen": 0}, "what": "one periodic stack of amorphous La₀.₉Hf₀.₁O₁.₅₅ and InAlAs₂(001), with two interfaces", "formula": "Al24Hf5In24La44As40O88", "method": "A stack is periodic, with two abrupt interfaces on InAlAs₂(001), and has no native oxide, interlayer, hydrogen or fixed charge. Both of the channel's faces end in Al and In. The insulator has just enough extra anions to take the electrons of the faces' cut bonds. The channel is an unstrained, ordered cell of eight atoms, and not a random alloy. The insulator was melted and quenched between the faces by the learned potential PET-MAD, with every mass set to 25 u, under restraints that keep the channel whole, its back bonds free of anions, the anions apart and the film unpolarised. Then r²SCAN relaxed it for up to about eight steps at one k-point, with the channel's inner planes held, and lined up the two sides by the potentials at their atoms. The insulator's edges are medians over 6 cells of the glass alone, which PET-MAD quenched and r²SCAN relaxed. They are from PBE0 with 1/ε∞ of exact exchange, in one snapshot of PET-MAD's zero-point and 300 K vibrations. The channel's edges are HSE06's at r²SCAN's lattice, with the valence edge raised as spin–orbit coupling raises r²SCAN's. The code is our DFT code, but for the channel's lattice and spin–orbit shift and the glass's ε∞, which are VASP's.", "check_against_measurements": {"summary": "This method failed its check, against internal photoemission from one group on 12 channels and photoemission from seven groups on silicon. Between channels, a change in the insulator's conduction edge over the channel's valence edge was 0.68 eV off (root mean square), where 0.5 was allowed and predicting no change gives 0.70. A change of insulator was 0.69 eV off for electrons, against 0.64, and 0.87 for holes, against 0.92. Without silica, both were about twice as far off as predicting no change. Against internal photoemission, the conduction edges of insulators other than silica lay 0.5 eV too low on silicon, on average, and 0.5 eV too high on germanium. Barriers for holes were 0.7 eV too high on average, and Al₂O₃'s and HfO₂'s on silicon 0.9 to 2.3 eV too high. Nine of the alloy channels weren't compared, SiGe among them. The channel's gap, which the barrier for electrons subtracts, is unchecked, as are the density, the permittivity and the bonds.", "properties": {}}, "caveats": ["The potential feels no long-range field, and it sets where the ions near the interface end up, and so the interface's dipole. Melting eight pairs again in r²SCAN moved their mean barriers by up to 0.7 eV, and the standard errors leave that out.", "A stack has a gap if r²SCAN gives it over 0.3 eV at its one k-point. The others are averaged in, and the mean is unsound if they are the majority.", "By our own rule, a cell is partly crystallised if its cations' strongest Bragg peak is over half a perfect crystal's. Glassy ones have 0.15 to 0.4 of it, and some lie between.", "The hybrid's gaps of these glasses can miss those of real films by about 2 eV either way. Silica's is 9.9 eV against a measured 8.9 (Afanas'ev and Stesmans, 2000)."], "this_stack": {"electron_barrier_ev": 1.815, "hole_barrier_ev": 1.98, "r2scan_gap_at_one_k_point_ev": 1.727}, "mean_of_all_stacks": {"electron_barrier_ev": 1.807, "hole_barrier_ev": 1.991, "percent_with_a_gap": 100.0}, "partly_crystallised": false, "strongest_bragg_peak_of_the_cations": 0.332, "mean_atom_of_the_channel_faces": {"bonds_to_insulator_anions": 2.125, "bonds_to_insulator_cations": 0.0, "bonds_along_the_face": 0.0, "share_with_under_four_bonds": 0.062}, "largest_force_left_ev_angstrom": 0.116, "quench_ps": 14.1, "structure_from_learned_potential": {"lattice_angstrom": [[11.771, 0.0, 0.0], [0.0, 11.771, 0.0], [0.0, 0.0, 33.028]], "sites_fractional": [["Al", 0.028, 0.0155, 0.4425], ["In", 0.2255, 0.2541, 0.4465], ["Al", 0.9958, 0.4925, 0.4458], ["In", 0.2804, 0.7667, 0.4432], ["Al", 0.4843, 0.9823, 0.4429], ["In", 0.7838, 0.2854, 0.4438], ["Al", 0.5009, 0.5209, 0.4524], ["In", 0.7253, 0.7173, 0.4517], ["As", 0.1121, 0.3821, 0.3973], ["As", 0.3829, 0.1368, 0.4044], ["As", 0.1176, 0.8664, 0.4019], ["As", 0.3925, 0.625, 0.3991], ["As", 0.6138, 0.3821, 0.4061], ["As", 0.8935, 0.1316, 0.401], ["As", 0.6176, 0.866, 0.4025], ["As", 0.881, 0.6255, 0.4036], ["Al", 0.0015, 0.2526, 0.3544], ["In", 0.2522, 0.004, 0.3575], ["Al", 0.9959, 0.7468, 0.3568], ["In", 0.2531, 0.5041, 0.3554], ["Al", 0.5024, 0.2537, 0.3579], ["In", 0.7503, 0.0001, 0.3583], ["Al", 0.504, 0.7511, 0.3554], ["In", 0.7497, 0.501, 0.3569], ["As", 0.1142, 0.125, 0.3118], ["As", 0.3858, 0.375, 0.3118], ["As", 0.1142, 0.625, 0.3118], ["As", 0.3858, 0.875, 0.3118], ["As", 0.6142, 0.125, 0.3118], ["As", 0.8858, 0.375, 0.3118], ["As", 0.6142, 0.625, 0.3118], ["As", 0.8858, 0.875, 0.3118], ["Al", 0.0, 0.0, 0.2673], ["In", 0.25, 0.25, 0.2673], ["Al", 0.0, 0.5, 0.2673], ["In", 0.25, 0.75, 0.2673], ["Al", 0.5, 0.0, 0.2673], ["In", 0.75, 0.25, 0.2673], ["Al", 0.5, 0.5, 0.2673], ["In", 0.75, 0.75, 0.2673], ["As", 0.1142, 0.375, 0.2227], ["As", 0.3858, 0.125, 0.2227], ["As", 0.1142, 0.875, 0.2227], ["As", 0.3858, 0.625, 0.2227], ["As", 0.6142, 0.375, 0.2227], ["As", 0.8858, 0.125, 0.2227], ["As", 0.6142, 0.875, 0.2227], ["As", 0.8858, 0.625, 0.2227], ["Al", 0.0, 0.25, 0.1782], ["In", 0.25, 0.0, 0.1782], ["Al", 0.0, 0.75, 0.1782], ["In", 0.25, 0.5, 0.1782], ["Al", 0.5, 0.25, 0.1782], ["In", 0.75, 0.0, 0.1782], ["Al", 0.5, 0.75, 0.1782], ["In", 0.75, 0.5, 0.1782], ["As", 0.1142, 0.125, 0.1336], ["As", 0.3858, 0.375, 0.1336], ["As", 0.1142, 0.625, 0.1336], ["As", 0.3858, 0.875, 0.1336], ["As", 0.6142, 0.125, 0.1336], ["As", 0.8858, 0.375, 0.1336], ["As", 0.6142, 0.625, 0.1336], ["As", 0.8858, 0.875, 0.1336], ["Al", 0.0023, 0.9964, 0.0891], ["In", 0.2551, 0.2461, 0.0862], ["Al", 0.0028, 0.4952, 0.0872], ["In", 0.2535, 0.7436, 0.0876], ["Al", 0.5092, 0.9949, 0.0863], ["In", 0.7564, 0.2427, 0.0876], ["Al", 0.4947, 0.5015, 0.0902], ["In", 0.757, 0.7454, 0.089], ["As", 0.123, 0.3745, 0.0402], ["As", 0.3919, 0.1143, 0.0389], ["As", 0.1033, 0.86, 0.0454], ["As", 0.3866, 0.6187, 0.0432], ["As", 0.6009, 0.3651, 0.0484], ["As", 0.9027, 0.1214, 0.0408], ["As", 0.6336, 0.872, 0.0409], ["As", 0.9005, 0.6304, 0.043], ["Al", 0.0484, 0.2207, 0.9938], ["In", 0.2306, 0.9935, 0.0031], ["Al", 0.0496, 0.8024, 0.9717], ["In", 0.2624, 0.4951, 0.988], ["Al", 0.4792, 0.2684, 0.9955], ["In", 0.8081, 0.9589, 0.9967], ["Al", 0.5195, 0.7312, 0.0001], ["In", 0.7217, 0.5272, 0.0183], ["O", 0.0428, 0.1609, 0.6544], ["La", 0.37, 0.3474, 0.6997], ["O", 0.159, 0.0964, 0.8354], ["O", 0.8546, 0.6485, 0.6397], ["O", 0.4981, 0.9437, 0.7762], ["O", 0.2834, 0.7739, 0.7471], ["O", 0.7675, 0.8243, 0.8165], ["La", 0.9929, 0.0229, 0.6045], ["O", 0.4617, 0.5977, 0.5716], ["La", 0.4198, 0.9685, 0.7137], ["O", 0.3859, 0.9158, 0.5631], ["O", 0.7027, 0.5674, 0.8902], ["O", 0.8135, 0.773, 0.5027], ["O", 0.4076, 0.1835, 0.8258], ["O", 0.4551, 0.8137, 0.9637], ["La", 0.8538, 0.264, 0.7637], ["O", 0.3455, 0.0663, 0.9058], ["O", 0.9321, 0.3163, 0.5669], ["O", 0.9306, 0.4617, 0.8849], ["O", 0.4252, 0.4254, 0.7618], ["La", 0.0407, 0.6304, 0.629], ["O", 0.3408, 0.1492, 0.726], ["O", 0.0299, 0.8506, 0.7741], ["Hf", 0.3577, 0.619, 0.7501], ["O", 0.4892, 0.1323, 0.6416], ["O", 0.1563, 0.3331, 0.4973], ["La", 0.3771, 0.4971, 0.8409], ["O", 0.7341, 0.048, 0.9499], ["O", 0.4438, 0.8309, 0.6489], ["O", 0.9541, 0.9695, 0.4844], ["O", 0.6775, 0.3548, 0.6307], ["O", 0.7189, 0.3555, 0.8079], ["O", 0.7921, 0.1016, 0.7221], ["O", 0.7009, 0.8184, 0.904], ["O", 0.9052, 0.3962, 0.4708], ["La", 0.1035, 0.8383, 0.7106], ["O", 0.742, 0.5789, 0.8117], ["La", 0.4639, 0.7553, 0.5276], ["Hf", 0.1706, 0.1476, 0.6956], ["O", 0.4724, 0.6317, 0.7972], ["La", 0.7683, 0.2381, 0.9513], ["O", 0.0515, 0.5738, 0.4858], ["O", 0.6263, 0.8467, 0.5523], ["O", 0.38, 0.3575, 0.9719], ["La", 0.7575, 0.7156, 0.584], ["La", 0.9201, 0.4928, 0.5382], ["O", 0.0215, 0.6639, 0.7123], ["O", 0.2298, 0.6143, 0.8655], ["La", 0.6218, 0.493, 0.7636], ["O", 0.96, 0.9219, 0.6663], ["La", 0.3956, 0.9848, 0.8381], ["O", 0.9939, 0.4008, 0.7839], ["La", 0.0893, 0.3182, 0.6144], ["O", 0.1199, 0.8976, 0.5632], ["La", 0.2436, 0.2263, 0.7926], ["O", 0.1171, 0.4935, 0.5755], ["La", 0.1423, 0.0096, 0.9026], ["O", 0.2324, 0.3509, 0.8524], ["O", 0.4135, 0.4348, 0.4812], ["O", 0.7416, 0.6017, 0.7232], ["La", 0.9947, 0.0216, 0.8056], ["O", 0.7741, 0.4402, 0.9656], ["O", 0.719, 0.3506, 0.7202], ["O", 0.9318, 0.8869, 0.96], ["O", 0.2101, 0.7269, 0.6427], ["O", 1.0, 0.4487, 0.66], ["O", 0.5674, 0.2373, 0.9553], ["Hf", 0.8015, 0.9679, 0.6821], ["O", 0.2572, 0.2508, 0.6471], ["La", 0.7431, 0.2308, 0.5775], ["La", 0.2553, 0.0214, 0.5222], ["O", 0.4797, 0.3594, 0.8795], ["O", 0.621, 0.6036, 0.6353], ["O", 0.2666, 0.702, 0.502], ["La", 0.6417, 0.7443, 0.6886], ["La", 0.2368, 0.5039, 0.5169], ["O", 0.7479, 0.2197, 0.5005], ["La", 0.5756, 0.4713, 0.9315], ["O", 0.0165, 0.6809, 0.9431], ["O", 0.9927, 0.6647, 0.8301], ["La", 0.3358, 0.2544, 0.9055], ["O", 0.5795, 0.6314, 0.4744], ["La", 0.268, 0.8908, 0.6175], ["O", 0.4654, 0.5982, 0.8933], ["La", 0.3253, 0.7395, 0.9142], ["La", 0.0159, 0.7845, 0.5109], ["La", 0.6919, 0.9731, 0.7822], ["O", 0.2826, 0.532, 0.6994], ["O", 0.7278, 0.8592, 0.6372], ["O", 0.6099, 0.9838, 0.6945], ["La", 0.993, 0.1961, 0.5134], ["O", 0.9534, 0.6819, 0.5643], ["La", 0.5731, 0.9523, 0.9243], ["La", 0.9613, 0.4924, 0.9557], ["O", 0.3821, 0.9009, 0.4686], ["Hf", 0.5796, 0.4772, 0.5934], ["O", 0.6161, 0.0958, 0.5576], ["O", 0.8697, 0.0741, 0.5551], ["O", 0.4404, 0.4225, 0.6315], ["Hf", 0.7818, 0.4587, 0.856], ["O", 0.8147, 0.1206, 0.807], ["O", 0.0929, 0.1048, 0.7474], ["O", 0.4884, 0.6305, 0.7098], ["La", 0.4007, 0.2412, 0.5974], ["O", 0.1177, 0.1422, 0.5637], ["O", 0.5883, 0.0377, 0.857], ["La", 0.8691, 0.7047, 0.7728], ["O", 0.1435, 0.1252, 0.9714], ["O", 0.3678, 0.1734, 0.5293], ["O", 0.9688, 0.2893, 0.9572], ["La", 0.1653, 0.7511, 0.8164], ["La", 0.8849, 0.787, 0.8914], ["O", 0.2376, 0.8662, 0.8654], ["O", 0.219, 0.5598, 0.7836], ["O", 0.1353, 0.1011, 0.4644], ["La", 0.5742, 0.967, 0.6095], ["La", 0.6002, 0.2245, 0.8447], ["O", 0.5763, 0.0549, 0.4736], ["La", 0.6073, 0.7151, 0.8531], ["O", 0.1797, 0.8678, 0.9545], ["O", 0.763, 0.0965, 0.6372], ["O", 0.1854, 0.3106, 0.7229], ["La", 0.793, 0.484, 0.6676], ["O", 0.5513, 0.3343, 0.5592], ["O", 0.7319, 0.5177, 0.5648], ["O", 0.2259, 0.9879, 0.678], ["O", 0.9921, 0.93, 0.8674], ["La", 0.3918, 0.6243, 0.6459], ["La", 0.082, 0.4843, 0.8419], ["La", 0.6477, 0.1943, 0.6816], ["O", 0.7164, 0.3298, 0.8902], ["O", 0.4672, 0.8363, 0.8767], ["La", 0.7344, 0.9885, 0.511], ["La", 0.5293, 0.2372, 0.4983], ["O", 0.6039, 0.6191, 0.9834], ["La", 0.0952, 0.4865, 0.728], ["O", 0.7812, 0.8522, 0.7279]]}, "structure_after_r2scan": {"lattice_angstrom": [[11.771, 0.0, 0.0], [0.0, 11.771, 0.0], [0.0, 0.0, 33.028]], "sites_fractional": [["Al", 0.0294, 0.0303, 0.4424], ["In", 0.2553, 0.2735, 0.4613], ["Al", 0.9982, 0.4959, 0.4458], ["In", 0.2738, 0.7744, 0.4412], ["Al", 0.485, 0.9859, 0.4395], ["In", 0.785, 0.2912, 0.4424], ["Al", 0.4888, 0.5184, 0.4505], ["In", 0.7171, 0.7159, 0.4511], ["As", 0.1234, 0.3749, 0.4035], ["As", 0.3803, 0.1418, 0.4045], ["As", 0.1129, 0.8762, 0.4012], ["As", 0.3854, 0.6292, 0.3984], ["As", 0.6103, 0.3829, 0.4056], ["As", 0.8922, 0.1368, 0.3999], ["As", 0.6162, 0.8634, 0.4008], ["As", 0.8796, 0.6271, 0.4036], ["Al", 0.0084, 0.2578, 0.3561], ["In", 0.2546, 0.0081, 0.3578], ["Al", 0.9958, 0.7483, 0.3571], ["In", 0.2481, 0.4992, 0.3566], ["Al", 0.5007, 0.2514, 0.3582], ["In", 0.7507, 0.0005, 0.3584], ["Al", 0.5017, 0.7497, 0.3549], ["In", 0.7496, 0.5011, 0.3571], ["As", 0.1142, 0.125, 0.3118], ["As", 0.3858, 0.375, 0.3118], ["As", 0.1142, 0.625, 0.3118], ["As", 0.3858, 0.875, 0.3118], ["As", 0.6142, 0.125, 0.3118], ["As", 0.8858, 0.375, 0.3118], ["As", 0.6142, 0.625, 0.3118], ["As", 0.8858, 0.875, 0.3118], ["Al", 0.0, 0.0, 0.2673], ["In", 0.25, 0.25, 0.2673], ["Al", 0.0, 0.5, 0.2673], ["In", 0.25, 0.75, 0.2673], ["Al", 0.5, 0.0, 0.2673], ["In", 0.75, 0.25, 0.2673], ["Al", 0.5, 0.5, 0.2673], ["In", 0.75, 0.75, 0.2673], ["As", 0.1142, 0.375, 0.2227], ["As", 0.3858, 0.125, 0.2227], ["As", 0.1142, 0.875, 0.2227], ["As", 0.3858, 0.625, 0.2227], ["As", 0.6142, 0.375, 0.2227], ["As", 0.8858, 0.125, 0.2227], ["As", 0.6142, 0.875, 0.2227], ["As", 0.8858, 0.625, 0.2227], ["Al", 0.0, 0.25, 0.1782], ["In", 0.25, 0.0, 0.1782], ["Al", 0.0, 0.75, 0.1782], ["In", 0.25, 0.5, 0.1782], ["Al", 0.5, 0.25, 0.1782], ["In", 0.75, 0.0, 0.1782], ["Al", 0.5, 0.75, 0.1782], ["In", 0.75, 0.5, 0.1782], ["As", 0.1142, 0.125, 0.1336], ["As", 0.3858, 0.375, 0.1336], ["As", 0.1142, 0.625, 0.1336], ["As", 0.3858, 0.875, 0.1336], ["As", 0.6142, 0.125, 0.1336], ["As", 0.8858, 0.375, 0.1336], ["As", 0.6142, 0.625, 0.1336], ["As", 0.8858, 0.875, 0.1336], ["Al", 0.0003, 0.998, 0.0888], ["In", 0.2577, 0.24, 0.0876], ["Al", 0.995, 0.5024, 0.0883], ["In", 0.2467, 0.7517, 0.0892], ["Al", 0.509, 0.9966, 0.0857], ["In", 0.7541, 0.2437, 0.0872], ["Al", 0.4981, 0.5, 0.0909], ["In", 0.7555, 0.7473, 0.0887], ["As", 0.1105, 0.3671, 0.0428], ["As", 0.3903, 0.116, 0.0377], ["As", 0.1, 0.8625, 0.0456], ["As", 0.3916, 0.6342, 0.0456], ["As", 0.596, 0.3629, 0.0478], ["As", 0.8977, 0.1203, 0.0405], ["As", 0.6347, 0.8767, 0.0405], ["As", 0.8953, 0.6313, 0.0422], ["Al", 0.0367, 0.2182, 0.9934], ["In", 0.2271, 0.9961, 0.0022], ["Al", 0.0546, 0.7961, 0.9725], ["In", 0.2813, 0.4712, 0.0119], ["Al", 0.4761, 0.2697, 0.9936], ["In", 0.8103, 0.9562, 0.9933], ["Al", 0.5229, 0.7428, 0.9977], ["In", 0.7148, 0.5271, 0.0177], ["O", 0.0294, 0.1783, 0.6553], ["La", 0.3545, 0.3674, 0.6976], ["O", 0.1454, 0.1167, 0.8372], ["O", 0.834, 0.6623, 0.639], ["O", 0.4858, 0.9642, 0.7755], ["O", 0.27, 0.7962, 0.7461], ["O", 0.7575, 0.8433, 0.8165], ["La", 0.9925, 0.0365, 0.6038], ["O", 0.4386, 0.6035, 0.5663], ["La", 0.4026, 0.977, 0.7132], ["O", 0.3779, 0.9301, 0.5602], ["O", 0.6939, 0.5828, 0.8883], ["O", 0.8054, 0.7828, 0.5002], ["O", 0.3894, 0.1985, 0.8287], ["O", 0.4498, 0.8246, 0.9637], ["La", 0.8285, 0.2833, 0.7602], ["O", 0.3349, 0.0744, 0.9058], ["O", 0.9223, 0.3291, 0.5672], ["O", 0.9166, 0.4739, 0.8834], ["O", 0.4032, 0.4435, 0.7618], ["La", 0.0239, 0.6497, 0.629], ["O", 0.3354, 0.1661, 0.7228], ["O", 0.0117, 0.8717, 0.7738], ["Hf", 0.3393, 0.6386, 0.7483], ["O", 0.4672, 0.1466, 0.632], ["O", 0.1494, 0.3532, 0.5049], ["La", 0.3607, 0.5135, 0.8388], ["O", 0.7392, 0.052, 0.9479], ["O", 0.4314, 0.8393, 0.6458], ["O", 0.9585, 0.9791, 0.4846], ["O", 0.6596, 0.3659, 0.6279], ["O", 0.6991, 0.3751, 0.8052], ["O", 0.7695, 0.1183, 0.7194], ["O", 0.6862, 0.833, 0.9028], ["O", 0.904, 0.4016, 0.4706], ["La", 0.0871, 0.8603, 0.7101], ["O", 0.7242, 0.5983, 0.8094], ["La", 0.457, 0.7659, 0.5235], ["Hf", 0.1613, 0.1642, 0.6941], ["O", 0.453, 0.6514, 0.7958], ["La", 0.7618, 0.2435, 0.9449], ["O", 0.0451, 0.5834, 0.486], ["O", 0.6154, 0.8547, 0.5485], ["O", 0.3746, 0.3665, 0.9734], ["La", 0.7426, 0.7247, 0.5815], ["La", 0.9073, 0.5041, 0.5368], ["O", 0.0063, 0.6838, 0.7125], ["O", 0.2138, 0.6285, 0.8645], ["La", 0.6011, 0.5125, 0.7609], ["O", 0.9425, 0.9399, 0.6649], ["La", 0.384, 0.9974, 0.8374], ["O", 0.9676, 0.424, 0.7818], ["La", 0.073, 0.3379, 0.6158], ["O", 0.1116, 0.9049, 0.5623], ["La", 0.2314, 0.2399, 0.7901], ["O", 0.1075, 0.5136, 0.5782], ["La", 0.1316, 0.0189, 0.9023], ["O", 0.2158, 0.3683, 0.8489], ["O", 0.3914, 0.4308, 0.4757], ["O", 0.7246, 0.6157, 0.7208], ["La", 0.9822, 0.0445, 0.8051], ["O", 0.7638, 0.4428, 0.9645], ["O", 0.6864, 0.3639, 0.7177], ["O", 0.9263, 0.8621, 0.9585], ["O", 0.1949, 0.745, 0.6423], ["O", 0.9801, 0.466, 0.6601], ["O", 0.5604, 0.2378, 0.9528], ["Hf", 0.7824, 0.9851, 0.6788], ["O", 0.2431, 0.2677, 0.6465], ["La", 0.7342, 0.2402, 0.5761], ["La", 0.2449, 0.0187, 0.5175], ["O", 0.465, 0.3746, 0.8782], ["O", 0.5991, 0.6139, 0.6312], ["O", 0.2478, 0.7263, 0.5017], ["La", 0.6266, 0.7574, 0.6844], ["La", 0.2279, 0.5258, 0.5207], ["O", 0.7516, 0.2251, 0.499], ["La", 0.5669, 0.4826, 0.9284], ["O", 0.0617, 0.6573, 0.955], ["O", 0.9724, 0.6824, 0.8302], ["La", 0.3211, 0.2608, 0.899], ["O", 0.5703, 0.6268, 0.4737], ["La", 0.2591, 0.9054, 0.6157], ["O", 0.4529, 0.6121, 0.8925], ["La", 0.3154, 0.7543, 0.9124], ["La", 0.0133, 0.7916, 0.5102], ["La", 0.6797, 0.9897, 0.7791], ["O", 0.2643, 0.5502, 0.698], ["O", 0.7127, 0.8745, 0.6341], ["O", 0.5882, 0.9976, 0.691], ["La", 0.9949, 0.2114, 0.5136], ["O", 0.9388, 0.6924, 0.5635], ["La", 0.5621, 0.9702, 0.9236], ["La", 0.9492, 0.4964, 0.9534], ["O", 0.383, 0.9043, 0.466], ["Hf", 0.5609, 0.4841, 0.5899], ["O", 0.609, 0.1064, 0.5513], ["O", 0.8667, 0.0836, 0.5558], ["O", 0.4218, 0.4325, 0.6277], ["Hf", 0.7693, 0.4766, 0.8523], ["O", 0.7968, 0.1412, 0.805], ["O", 0.093, 0.114, 0.7475], ["O", 0.4716, 0.6454, 0.7083], ["La", 0.3706, 0.2554, 0.591], ["O", 0.1242, 0.1521, 0.5648], ["O", 0.5753, 0.0558, 0.8577], ["La", 0.8527, 0.7212, 0.7698], ["O", 0.1348, 0.1265, 0.9719], ["O", 0.3481, 0.1866, 0.5138], ["O", 0.9626, 0.294, 0.9574], ["La", 0.1469, 0.7689, 0.8153], ["La", 0.8643, 0.806, 0.8841], ["O", 0.2253, 0.8793, 0.8644], ["O", 0.1998, 0.5819, 0.7822], ["O", 0.1329, 0.1189, 0.4648], ["La", 0.5591, 0.9802, 0.6044], ["La", 0.5863, 0.2407, 0.8422], ["O", 0.5843, 0.053, 0.4692], ["La", 0.5918, 0.7287, 0.8515], ["O", 0.1748, 0.8757, 0.9543], ["O", 0.7396, 0.111, 0.6349], ["O", 0.1707, 0.3258, 0.7227], ["La", 0.7728, 0.4962, 0.6653], ["O", 0.5337, 0.3409, 0.5561], ["O", 0.7177, 0.5261, 0.5629], ["O", 0.2108, 0.0041, 0.6754], ["O", 0.9792, 0.9488, 0.8661], ["La", 0.3757, 0.6375, 0.6431], ["La", 0.0658, 0.5005, 0.8393], ["La", 0.6196, 0.2076, 0.6777], ["O", 0.7041, 0.3467, 0.8869], ["O", 0.4558, 0.8522, 0.8766], ["La", 0.7403, 0.9939, 0.5084], ["La", 0.5356, 0.2315, 0.496], ["O", 0.5988, 0.6234, 0.9835], ["La", 0.0778, 0.5036, 0.7267], ["O", 0.7622, 0.8694, 0.7255]]}, "definitions": "The barrier for holes is the channel's valence edge less the insulator's, and that for electrons is the insulator's conduction edge less the channel's. By our own rule, the glass's valence edge passes over one filled level for every 20 anions, which in oxides usually puts it 0.2 to 0.7 eV under the highest, and with nitrogen can put it further. Its conduction edge passes over up to as many empty levels that are spread over fewer than ten atoms.", "run_times": ["r²SCAN and HSE06 on the channel's crystal in our DFT code (8 atoms): 322 s on 16 vCPUs (Intel Xeon).", "melt, quench and vibrations of the glass with PET-MAD, 6 runs (92 atoms): 702 to 2,034 s each on 4 vCPUs (AMD EPYC, Intel Xeon).", "r²SCAN relaxation of the glass in our DFT code, 6 runs (92 atoms): 170 to 773 s each on 16 vCPUs (AMD EPYC, Intel Xeon).", "levels of the glass in our DFT code, once with HSE06 and twice with dielectric-dependent PBE0, 6 runs (92 atoms): 469 to 843 s each on 16 vCPUs (AMD EPYC, Intel Xeon).", "melt and quench of the insulator on the channel with PET-MAD, 10 runs (225 atoms): 493 to 1,191 s each on 16 vCPUs (AMD EPYC, Intel Xeon).", "r²SCAN relaxation of the stack in our DFT code, 10 runs (225 atoms): 322 to 785 s each on 16 vCPUs (AMD EPYC, Intel Xeon)."]}